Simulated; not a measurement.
{"formula": "Zr9Mo4O3", "space_group": "P6_3/mmc", "property": "optical response and colour of a metal", "method": {"name": "r²SCAN", "program": "dft", "known_error": "In our tests on 21 metals, its reflectance near 633 nm missed the measured one by 4 percentage points in the median, but by 19 to 28 in copper, TiN and AuAl₂, and in an earlier test by 38 in VN."}, "notes": ["The spectrum is that of independent particles, without local fields or spin–orbit coupling. The free electrons' damping isn't calculated, but taken as 0.1 eV. The transitions between bands are smeared by 0.1 eV, and their lifetimes, which would smooth peaks and dips, are left out.", "A reflectance is a flat surface's at normal incidence, and the colour is that of its mirror reflection in daylight. They and ε are means over polarisations. The film is free-standing and has that mean ε, and the sunlight is AM1.5G. The sphere is far smaller than the wavelength, and a value for a range is a mean over photon energy.", "The lowest plasmon is taken as the first energy at which ε₁ rises through zero with an ε₂ under 2, or under 5 if that zero is sharp. The strongest peak of energy loss can lie far higher. Over 8 eV ε₁ often grazes zero, so the plasmon can be many eV wide, and another zero could have counted. Its energy hasn't been tested against measurement."], "structure": {"cell": {"a": 8.655, "c": 8.491}, "sites": [["Zr", "6h", 0.4539, 0.9078, 0.25], ["Zr", "12k", 0.2052, 0.4104, 0.5621], ["Mo", "2a", 0, 0, 0], ["Mo", "6h", 0.1077, 0.2154, 0.25], ["O", "6g", 0.5, 0, 0]], "relaxed_in": "r²SCAN", "starting_structure": "a calculated one from the Materials Cloud three-dimensional crystals database, as copied in the data set Massive Atomic Diversity"}, "values": {"unscreened_plasma_energy_of_free_electrons_eV": 1.89, "least_unscreened_plasma_energy_over_polarisations_eV": 1.55, "polarisation_of_plasmon_and_onset": "along c", "lowest_plasmon_eV": 9.5, "interband_onset_eV": null, "reflectance_percent": {"450 nm": 55, "550 nm": 56, "633 nm": 59, "650 nm": 59}, "permittivity_at_633_nm": {"ε1": 0.48, "ε2": 27}, "interband_ε2": {"0.5 eV": 65, "0.75 eV": 53, "1 eV": 42, "1.25 eV": 38, "1.5 eV": 33, "2 eV": 26, "3 eV": 18, "5 eV": 10}, "colour_CIELAB": {"L*": 80, "a*": 0, "b*": 1, "C*": 1}, "sunlight_absorbed_by_an_opaque_piece_percent": 41, "daylight_through_a_10_nm_film_percent": 18, "width_of_hyperbolic_range_eV": 0.0, "absorption_of_a_small_sphere_in_water_um2_per_um3": {"400 to 700 nm": 12, "700 to 1350 nm": 3.8}, "mean_interband_ε2_from_800_to_2500_nm": 45}, "ground_state": {"method": "r²SCAN", "program": "dft", "energy_above_hull_meV_per_atom": 0, "magnetic_order": "none"}, "notes_on_the_results": {"notes": ["The free electrons' plasma energy is 1.89 eV (1.5 across c and 2.4 along c). The plasmon is given for light polarised along c, where the crystal conducts best. That polarisation's ε₁ first rises through zero at 0.41 eV, but with an ε₂ of 74 that is too damped to count as a plasmon. The lowest zero that is sharp, or has little loss, is the plasmon at 9.50 eV.", "For light polarised along c, the ε₂ of the transitions between bands is already over 1 at 0.3 eV, the lowest energy that is looked at, so no onset is given. A clear window, in which it stays under 1 just above the plasmon, is looked for only where the plasmon lies under 5 eV.", "At 633 nm, by axis, ε is −1.4 + 25i across c and 4.1 + 32i along c.", "The absorption of a small sphere of it in water has no strong, clear peak between 0.5 and 5 eV, but rises to 51 μm² per μm³ by 5 eV. The sphere's plasmon needs ε₁ near −3.5 and a small ε₂.", "From 2.14 eV to 2.60 eV, ε₁ is negative for one polarisation and positive for another, and that is the widest of several such stretches. But to count as hyperbolic it has to be larger in size than ε₂ in both, and no such range is 0.05 eV wide. Within that stretch it comes nearest at 2.32 eV, where ε is 1.6 + 23i across c and −2.0 + 27i along c."]}, "run_times": {"this_property": ["r²SCAN single point with independent-particle optics (32 atoms, 5×5×5 k-mesh, 292 empty bands): 95 min on 16 vCPUs (AMD EPYC)."]}}